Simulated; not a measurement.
{"film": "amorphous In–Ga–Zn oxide (In:Ga:Zn = 3:1:1)", "defect": "one added H", "series": "Added H atoms in amorphous In–Ga–Zn oxide (In:Ga:Zn = 3:1:1), from site to site", "method": "Plane-wave PAW DFT in our DFT code, at the one k-point (¼, ¼, ¼) and at the film's own fixed lattice. r²SCAN found the structures, with the middle of a smooth cutoff at 330 eV in the searches and then at 540 eV. HSE06, DD-PBE0 and HISS are single points at those structures, at 510 eV. DD-PBE0 has 1/ε∞ = 0.26 of exact exchange, by the film's calculated ε∞, and HISS is a double range-separated hybrid. An even number of electrons was relaxed without spin, and then tested for a lower magnetic state in r²SCAN, but in the hybrids only at saddles with a narrow gap. \"HSE06, relaxed\" is no single point, but has each structure converged again in HSE06. At each charge DFT relaxed starting structures about the site, and for a full shell that stayed there a learned potential proposed more. The lowest form at the site was taken, which needn't be the lowest in the cell. Where hops were searched, it then settled, step by step, into any lower minimum that it reaches with its electrons kept, either over less than 0.2 eV or, if that minimum is no hop away, by a way no higher than its lowest hop. Values are for the settled form unless they say otherwise. H was searched throughout one sphere, of radius 3.5 Å about an O, so its forms lie at different places. At +1 it's a hydroxyl. At −1 it was searched as H⁻ on metal, and separately as a hydroxyl beside two electrons that metals trap within 4.2 Å of the H, and a level takes the lower of those in each method unless it says otherwise. That second search mostly began by drawing two metals together as the O between them made way. It had no learned potential, hops or settling, so how fast its form arises is unknown, and charge 0 wasn't started from it. A formation energy has the Fermi level at the conduction edge, counts O from ½O₂ and H from ½H₂ at rest, and has Kumagai and Oba's correction for a charge's images. A level (q/q′) is the Fermi level at which those charges tie. Levels are counted from the same method's conduction edge in the perfect cell, with its atoms at rest, so a negative one is in the gap and a positive one in the band. That edge is at Γ, from a 2×2×2 mesh. Electrons that spread over more than a quarter of the atoms are the band's, and give no value. Atoms' shares and charges, lengths and harmonic wavenumbers are r²SCAN's. A free energy adds the ideal gas and three modes for each atom that comes or goes, and no other change in the film's vibrations or edges. To see whether the glass itself had relaxed, each full shell's form was undone, with any missing O put back in the best of up to 25 holes. A form one hop away wasn't, and may include such a gain. It's the end of one of the lowest few hops, and others may end lower. In, Ga and Zn count as bonded to O within 2.65, 2.35 and 2.5 Å, and to H within 2.45, 2.2 and 2.25. A bond to O is broken or made if it passes that by 0.15 Å on both sides. Coordinates are in Å from the O, the vacant site, the H or the middle of two H.", "film's_making": "The film is modelled by 8 cubic, periodic and stoichiometric cells of 168 atoms, with no surface and no hydrogen of their own. A learned potential cooled each from a melt, at 10 K/ps from 1,900 to 700 K, at no pressure. r²SCAN relaxed the cells to zero pressure, though a cube keeps a shear stress of about 1 GPa, and aged them: it put a vacancy (neutral, and +2) or a proton at each O, or a hydride beside each metal atom, relaxed, undid that and relaxed again, and kept any form that was over 0.04 eV lower with no O–O or metal–metal bond. A wider search can still find lower ones. A sputtered or ALD film isn't made so, and its structure may differ.", "known_errors": "At 34 sites r²SCAN's search was repeated with twice the effort and another seed. Of their 60 forms, 49 kept their energy within 0.05 eV. Seven came out lower, by up to 0.4 eV (about 30% of r²SCAN's gap), and four higher, by up to 0.75. Forms in five compositions were relaxed again in cells eight times as large, in r²SCAN at the lower cutoff and with no new search. Some bare vacancies then gave their electrons to the band, and fell by 0.4 to 1.5 eV (30% of r²SCAN's gap or more), so the small cell can hold forms that a film wouldn't. They were all three neutral ones whose filled level lay within 0.3 eV of the conduction edge, three of 13 from there to 0.7, and seven of nine at +1 within 0.6, but none of 13 deeper forms. With electrons kept at the defect, 39 levels moved by 0.05 eV (root mean square; 4% of that gap), and 81 formation energies by 0.06, but 20 others, in which more than five atoms move over 0.5 Å, by 0.18 (15%). At the same structures, 16 r²SCAN levels differed in VASP by 0.04 eV, and 40 formation energies by 0.07 (root mean squares; 3 and 5% of the gap). From each method's conduction edge, 29 levels lay on average 0.57 eV higher in r²SCAN than in the RPA with G₀W₀'s edge, and 0.40 higher in HSE06 (19 and 14% of G₀W₀'s gap). DD-PBE0's and HISS's differed from the RPA's by 2 and 5% of it (root mean squares), though their gaps are 17% wider. Those tests were made before the hydroxyl was searched at −1. With about twice the starts its energy stayed within 0.05 eV at 17 of 24 sites, fell at six, by up to 0.3 eV (about 25% of r²SCAN's gap), and rose at one, by 0.4. A site then also starts from the whole cell's other minima, which lowered about one in eight, by a median of 0.3 eV and up to 1.2. Others may be missed by as much. In cells eight times as large, 20 forms with two electrons trapped beside one H were relaxed again too. Five of the nine whose filled level lay over r²SCAN's conduction edge or within 0.3 eV of it gave them to the band, but none of 11 deeper ones. With their electrons kept, their levels moved by 0.05 eV (root mean square; 3% of r²SCAN's gap). With the hydroxyl, 13 r²SCAN levels differed in VASP by 0.02 eV (2% of the gap), and 11 lay on average 0.57 eV over the RPA's, HSE06's 0.36 over, DD-PBE0's 0.04 under and HISS's 0.06 over (19, 12, 1 and 2% of G₀W₀'s gap). The correction for images puts its whole charge at the H, which by a model of two point charges lowers its level by about 0.02 eV.", "lab_check": "We found no measured thermodynamic level or formation energy of this defect in an amorphous film, so those and their trends with composition are unchecked. r²SCAN and HSE06 make H a shallow donor in crystalline ZnO, In₂O₃ and β-Ga₂O₃, as H or muonium is observed to be, while DD-PBE0 and HISS put its (+1/−1) level 0.3 eV under β-Ga₂O₃'s conduction edge. In dense amorphous InGaZnO₄ each method makes the lowest H⁺ stabler than the lowest H⁻ up to the conduction edge, in all eight cells, and in HSE06 no neutral atom was stable at any of 58 sites, as measured carriers and muons imply. A hydroxyl beside two trapped electrons, which was searched after that check, is stabler than the cell's lowest H⁺ at the edge in one of them in DD-PBE0 and HISS, and in none in r²SCAN or HSE06. With no bar set, H⁻'s filled level there (at the 50 or so sites where it stood out from the valence band) was on average 27% shallower in HSE06 than a measured state that grows with H but may be OH's, and 3 to 6% deeper in HISS and DD-PBE0. Five of hydrogen's harmonic wavenumbers in crystalline ZnO and In₂O₃ were 5.3% from measured ones in r²SCAN (root mean square, with the stretches' anharmonicity taken out), which just misses our bar of 5%. HSE06's gap of amorphous InGaZnO₄ is 21% under measured ones, and DD-PBE0's and HISS's are 8 to 9% over.", "cell": {"atoms": "In42 Ga14 Zn14 O98", "side_Å": 13.04, "film's_density_g/cm³": 6.27}, "site": "cell 6, site 158, an O that was chosen at random, apart from its cell's others", "cell's_gap_eV": {"r²SCAN": 1.22, "HSE06": 2.29, "DD-PBE0": 3.08, "HISS": 3.23, "HSE06, relaxed": 2.36}, "calculated_static_permittivity_in_the_correction": 13.9, "charges": [{"charge": "+1", "starting_structures": "58, of which 9 went to another place or bonding", "hydrogen_is": "a hydroxyl", "hydrogen": [{"nearest_O_Å": 0.998, "next_O_Å": 1.75, "between_those_O_Å": 2.74, "nearest_O's_metals": "In at 2.18 Å (6 O), In at 2.23 Å (5 O), In at 2.32 Å (5 O)", "Bader_charge_e": 0.62}], "from_the_chosen_site_Å": 3.41, "film's_change": {"furthest_move": "O by 0.86 Å", "move_over_0.5_Å": "2 O"}, "atoms_within_3.5_Å_xyz": "H 0.00 0.00 0.00; O 0.99 0.10 -0.01; O -1.74 -0.08 0.03; In 1.41 0.92 -1.99; O -0.23 -0.35 -2.58; Ga -1.81 -1.58 1.13; In 1.61 1.92 1.11; O -0.34 -1.53 2.30; In 2.20 -1.41 1.27; In -2.02 -1.22 -1.83; O -1.32 -2.68 -0.29; O 1.84 0.31 2.48; In -2.56 1.59 1.03; O 1.43 2.83 -0.74; In -0.16 0.46 3.28; O 0.03 2.41 2.37", "H's_wavenumbers_cm⁻¹": [3079, 1091, 969], "formation_energy_eV": {"r²SCAN": -0.9, "HSE06": -0.68, "DD-PBE0": -0.34, "HISS": -0.24, "HSE06, relaxed": -0.65}, "of_which_the_images'_correction_in_r²SCAN_eV": 0.12}, {"charge": "0", "searched_without": "any start from the hydroxyl beside trapped electrons, which with one electron may be a form too, and the lowest", "starting_structures": "2, of which 2 gave electrons to the conduction band", "no_form": "r²SCAN found none here, and the hybrids weren't tried."}, {"charge": "−1", "searched_as": "H⁻ on metal", "starting_structures": "45, of which 4 went to another place or bonding and 9 gave electrons to the conduction band", "hydrogen_is": "H on metal", "hydrogen": [{"nearest_O_Å": 2.148, "its_metals": "In at 1.81 Å (4 O), In at 1.86 Å (4 O)", "Bader_charge_e": -0.38}], "from_the_chosen_site_Å": 1.95, "film's_change": {"furthest_move": "O by 1.37 Å", "move_over_0.5_Å": "1 O and 1 In", "bonds_broken": "1 In–O and 1 Ga–O", "bonds_made": "1 In–O"}, "atoms_within_3.5_Å_xyz": "H 0.00 0.00 0.00; In -1.04 -1.35 -0.62; In -0.71 1.72 -0.03; O 1.68 -0.63 1.18; O 0.53 2.17 -1.56; O -1.05 -0.32 -2.50; O -1.88 1.12 1.71; O -0.68 -2.45 1.23; In 0.76 0.70 -2.97; O -3.10 -0.98 -0.61; In 3.09 -1.15 -0.24; Ga 2.19 0.58 2.47; O 2.68 -0.06 -2.02; O -2.58 1.98 -0.95; O -0.06 3.04 1.54; In 1.32 -2.59 1.88", "H's_wavenumbers_cm⁻¹": [1567, 1105, 608], "highest_filled_Kohn–Sham_level_with_over_8%_on_H,_where_near_or_over_the_valence_edge_eV": {"r²SCAN": -1.06, "HSE06": -1.94, "DD-PBE0": -2.71, "HISS": -2.79, "HSE06, relaxed": -1.97}, "formation_energy_eV": {"r²SCAN": 1.36, "HSE06": 1.16, "DD-PBE0": 0.8, "HISS": 0.68, "HSE06, relaxed": 1.13}, "of_which_the_images'_correction_in_r²SCAN_eV": 0.09, "a_lower_form_one_hop_away": {"hop": "from H on metal to a hydroxyl", "barrier_in_r²SCAN_eV": 0.39, "formation_energy_eV": {"r²SCAN": 1.25, "HSE06": 1.1, "DD-PBE0": 0.78, "HISS": 0.94, "HSE06, relaxed": 1.05}}, "to_add_for_a_free_energy_eV": {"for its H, against 0.05 bar of H₂": {"100 °C": 0.32}}}, {"charge": "−1", "searched_as": "a hydroxyl beside two trapped electrons", "starting_structures": "103, of which 53 gave electrons to the conduction band, 11 went to another place or bonding and 5 trapped their charge elsewhere in the film, but the structure given came from a search of the whole cell, whose runs are in that one's record", "hydrogen_is": "a hydroxyl", "hydrogen": [{"nearest_O_Å": 0.975, "next_O_Å": 1.97, "between_those_O_Å": 2.95, "nearest_O's_metals": "Ga at 1.88 Å (4 O), Ga at 2.02 Å (5 O)", "Bader_charge_e": 0.6}], "trapped_electrons": {"of_the_highest_filled_level": "In with 4 O has 24% (and gains 0.75 e), In with 5 O has 11% (and gains 0.35 e)", "closest_of_those_metals": "In–In at 2.87 Å, against 3.61 in the perfect film"}, "from_the_chosen_site_Å": 3.46, "film's_change": {"furthest_move": "O by 2.88 Å", "move_over_0.5_Å": "2 O", "bonds_broken": "4 In–O, 2 Ga–O and 1 Zn–O", "bonds_made": "1 In–O, 2 Ga–O and 2 Zn–O"}, "atoms_within_3.5_Å_xyz": "H 0.00 0.00 0.00; O -0.32 0.69 0.61; O 0.62 -1.40 -1.25; Ga -0.80 -0.15 2.23; O -0.33 1.62 -1.74; Ga 0.60 2.32 -0.15; O -0.65 -1.89 1.53; O 2.18 1.53 0.45; In 0.18 -0.34 -2.96; In -0.70 -2.86 -0.54; Zn 2.28 0.74 2.22; O 0.78 -0.09 3.20; In 2.70 -1.75 -0.95; O 2.89 0.16 -1.90; O 2.61 -2.03 1.08", "H's_wavenumbers_cm⁻¹": [3534, 1157, 678], "trapped_electrons'_Kohn–Sham_level_eV": {"r²SCAN": -0.66, "HSE06": -1.26, "DD-PBE0": -2.0, "HISS": -1.83, "HSE06, relaxed": -1.33}, "formation_energy_eV": {"r²SCAN": 0.63, "HSE06": 0.5, "DD-PBE0": 0.17, "HISS": 0.35, "HSE06, relaxed": 0.45}, "of_which_the_images'_correction_in_r²SCAN_eV": 0.05, "to_add_for_a_free_energy_eV": {"for its H, against 0.05 bar of H₂": {"100 °C": 0.45}}}], "level_(+1/−1)_from_the_conduction_edge_eV": {"r²SCAN": 0.77, "HSE06": 0.59, "DD-PBE0": 0.25, "HISS": 0.29, "HSE06, relaxed": 0.55}, "that_level_with_each_form_at_−1_eV": {"searched as H⁻ on metal": {"r²SCAN": 1.13, "HSE06": 0.92, "DD-PBE0": 0.57, "HISS": 0.46, "HSE06, relaxed": 0.89}, "searched as a hydroxyl beside two trapped electrons": {"r²SCAN": 0.77, "HSE06": 0.59, "DD-PBE0": 0.25, "HISS": 0.29, "HSE06, relaxed": 0.55}}, "that_level_with_the_lower_forms_one_hop_away_eV": {"r²SCAN": 0.77, "HSE06": 0.59, "DD-PBE0": 0.25, "HISS": 0.29, "HSE06, relaxed": 0.55}, "stable_charge_at_the_conduction_edge,_before_any_hop": {"r²SCAN": "+1", "HSE06": "+1", "DD-PBE0": "+1", "HISS": "+1", "HSE06, relaxed": "+1"}, "those_methods_agree_on_it": true, "notes": ["In the second form at −1, the film doesn't go back once the defect is undone, but in r²SCAN stays 2.71 eV over where it began."], "note_on_the_runs": "A run of rough relaxations has up to four, with the time of all and the steps of the longest.", "run_times": ["rough r²SCAN relaxations of a search, in our DFT code, 32 runs (168 to 169 atoms): 49 to 554 s each on 8 vCPUs (AMD EPYC, Intel Xeon).", "relaxations with a learned potential, and not DFT, 2 runs (169 atoms): 6 to 8 s each on one shared H100.", "r²SCAN relaxation and single point, in our DFT code, 7 runs (168 to 169 atoms): 227 to 513 s each on 8 vCPUs (AMD EPYC, Intel Xeon).", "single points in HSE06, DD-PBE0, HISS, with the search for lower states, in our DFT code, 3 runs (168 to 169 atoms): 37 to 48 s each on one H200.", "HSE06 relaxation and single point, in our DFT code, 3 runs (168 to 169 atoms): 27 to 29 s each on one H200.", "r²SCAN force constants by finite differences, in our DFT code, 3 runs (169 atoms): 248 to 786 s each on 8 vCPUs (AMD EPYC, Intel Xeon).", "the molecule H₂ in each method, in our DFT code (2 atoms): 46 s on one H200.", "rough r²SCAN relaxations of a search, in our DFT code, 28 runs (168 to 169 atoms): 126 to 3,082 s each on 4 vCPUs (AMD EPYC, Intel Xeon).", "single points in HSE06, DD-PBE0, HISS, with the search for lower states, in our DFT code (169 atoms): 43 s on one H100.", "HSE06 relaxation and single point, in our DFT code (169 atoms): 25 s on one H100.", "single points in r²SCAN, HSE06, DD-PBE0, HISS, with the search for lower states, in our DFT code (168 atoms): 120 s on one H200.", "single points in HSE06, with the search for lower states, in our DFT code (168 atoms): 41 s on one H200."]}